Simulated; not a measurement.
{"capacitor": "A film of tetragonal (P4mm) BaTiO₃ (001), 17 cation planes thick, ending in BaO, at the polar bulk's lattice, between TiC(001) electrodes", "model": "It's a periodic stack at 0 K, which starts as one domain with abrupt, coherent interfaces, though the search may move their outermost anions. One slab of the electrode joins the film's top to the next image's bottom, which shorts the capacitor. The cell's area is 15.7 Å², each plane has 1 of the film's cations, and the electrodes are strained onto it. All but three planes at each face of the film move sideways as one, so in its middle the octahedra can't tilt, nor the film polarise in its plane. Each electrode is centred on the fourfold axis of a simple perovskite's cell, and the stack is held to whatever symmetry it has.", "method": "Plane-wave PAW DFT in VASP 6.6.1 at 520 eV, with 6 irreducible k-points, Gaussian smearing of 0.15 eV and no spin. For each face the learned potential PET-MAD proposed structures, from the registries that keep a simple perovskite's fourfold axis, at one orientation of the electrode. The whole stack's atoms and its third cell vector were then relaxed in r²SCAN+rVV10, with PET-MAD proposing the steps. Every other method is a single point on that structure. A barrier is the distance from the Fermi level to the film's band edge, extrapolated to its outermost cations along the straight line of the electrostatic potential at its middle's atoms, whose slope is the field. In a polar (001) fluorite that line is fitted with a tail from each face, which falls to 31% a plane, so its field is the one that the middle would have without the faces' distortions. r²SCAN+rVV10's edges are those of a crystal that repeats the film's middle, on a Γ-centred mesh and without spin–orbit coupling. Each other method's edges are those, moved by its difference from r²SCAN+rVV10 in the bulk. r²SCAN+rVV10, PBEsol, LDA and RPBE, whose gaps are too small, are each self-consistent in the whole stack, as is TASK, whose gap is wider. The values with HSE06's edges keep r²SCAN+rVV10's potential and Fermi level in the stack. The polarisation is the Berry phase of the crystal that repeats the middle, and the displacement field adds the electrons' response to the film's field, by PBEsol's optical permittivity. A layer's offset is null where it lacks a fifth or more of the bulk's anions. A contact is a pair within 1.2 times the sum of its covalent radii, and isn't a bond where anions lie between two metals.", "known_errors": "These ideal interfaces miss our marks against measured ones, which are rough, oxidised and full of defects. Our 52 barriers with HSE06's edges are a mean of 0.6 eV (28%) off, counting three that we couldn't calculate as wholly wrong, and their changes between electrodes 0.47 eV (94%), with 71% of signs right. In GaN the Fermi level always came out too near the valence band, by up to 1.2 eV. In our own tests, HSE06 in the whole stack differed from its edges alone by a mean of 0.15 eV, and by up to 0.7 (25%). An electrode twice as thick moved two stacks' barriers by up to 0.07 eV (3%), and Quantum ESPRESSO matched VASP's PBEsol barriers to a mean of 0.01 eV (under 1%). The barriers' changes on switching also miss our mark. Eight are a mean of 0.7 eV (130%) from measured ones, which is worse than guessing no change. SrRuO₃'s screening length on BaTiO₃ is 2.1 and 3.4 times two measured ones. An electrode twice as thick moved two stacks' changes by 0.05 eV (14 and 10%). Faces of nearly the same energy can have very different barriers, and the search can miss a lower one. Between HfO₂, Hf₀.₅Zr₀.₅O₂ and ZrO₂ on one electrode, beyond the usual shift between those films, 30% of the barriers differed by over 0.25 eV (14% of their mean), and the worst by 2.5 eV, which can reverse the change on switching. So such a difference may come from the face that was found, and not from the film or electrode.", "numerical_checks": "The relaxation took 6 DFT points, and left a largest force of 0.042 eV/Å. A single point with spin ended with no moment over 0.05 µB. A finer k-mesh moves PBEsol's barriers by up to 0.090 eV (4.9% of its gap), and the voltage across the film from 0.215 to 0.181 V (by 16%).", "doubts": ["The electrode is strained by up to 8.2%.", "Some of these results are doubtful; see the notes after them."], "the_film's_bulk": {"lattice": "stress-free", "atoms_in_its_cell": 5, "that_cell's_r²SCAN+rVV10_edges_A": [3.965, 3.965, 4.061], "angles_deg": [90.0, 90.0, 90.0], "gaps_eV": {"r²SCAN+rVV10": 2.23, "PBEsol": 1.83, "LDA": 1.78, "RPBE": 1.91, "TASK": 2.62, "HSE06": 3.33}, "the_polar_phase's_r²SCAN+rVV10_polarisation_across_the_film_uC_per_cm2": 34.4, "its_PBEsol_optical_permittivity": 5.65}, "the_electrodes": {"crystal": "rock-salt TiC", "face": "TiC(001)", "r²SCAN+rVV10_bulk_a_b_c_A": [4.319, 4.319, 4.319], "principal_strains_to_fit_the_film_percent": [-8.2, -8.2], "atomic_planes": 5, "atoms_in_its_first_plane": {"Ti": 2, "C": 2}}, "on_switching": {"about": "The downward state is the upward one inverted. Each electrode keeps one registry in both polarities, but its bonding can change. The effective screening length is ε₀ times the barrier's change over the displacement field's, and is negative where that bonding outweighs the imperfect screening."}, "polarised_upwards": {"outcome": "It stays polar, with 105% of the bulk's polarisation across its middle.", "between_the_outermost_cation_planes_A": 32.45, "r²SCAN+rVV10_in_the_middle": {"upward_polarisation_of_its_structure_at_no_field_uC_per_cm2": 36.0, "upward_displacement_field_uC_per_cm2": 36.5, "strain_across_the_film_percent": 0.1}, "r²SCAN+rVV10_cation_planes_from_the_bottom": {"height_A": [0.0, 2.01, 4.0, 6.11, 8.07, 10.18, 12.14, 14.24, 16.21, 18.3, 20.27, 22.36, 24.33, 26.43, 28.39, 30.51, 32.45], "cations'_offset_above_their_layer's_anions_A": [0.3, 0.14, 0.16, 0.16, 0.14, 0.15, 0.13, 0.15, 0.13, 0.15, 0.13, 0.15, 0.13, 0.15, 0.14, 0.14, 0.13], "that_offset_in_the_bulk_A": [0.13, 0.14, 0.13, 0.14, 0.13, 0.14, 0.13, 0.14, 0.13, 0.14, 0.13, 0.14, 0.13, 0.14, 0.13, 0.14, 0.13], "states_at_the_Fermi_level_per_eV_and_cation": [0.0041, 0.25, 0.0023, 0.14, 0.0013, 0.073, 0.00073, 0.038, 0.00038, 0.02, 0.00019, 0.009, 8.3e-05, 0.0031, 5.1e-05, 0.00075, 0.0019], "cations'_mean_Bader_charge_e": [1.5, 2.27, 1.56, 2.28, 1.56, 2.28, 1.56, 2.28, 1.56, 2.28, 1.56, 2.29, 1.56, 2.28, 1.56, 2.27, 1.53]}, "r²SCAN+rVV10_interfaces": {"bottom": {"outermost_cations_to_the_electrode's_first_plane_A": 2.74, "that_plane's_buckling_A": 1.03, "outermost_non-metals'_heights_beyond_those_cations_A": {"O": [0.3]}, "contacts_from_the_film_to_the_electrode": [{"pair": "O–Ti", "per_nm2": 6.4, "shortest_and_mean_A": [1.9, 1.9]}, {"pair": "Ba–Ti", "per_nm2": 31.8, "shortest_and_mean_A": [3.23, 3.5]}, {"pair": "Ba–C", "per_nm2": 25.4, "shortest_and_mean_A": [3.4, 3.4]}], "Bader_charge_of_the_electrode's_nearer_half_e_per_nm2": 1.22, "outermost_non-metals'_mean_Bader_charges_e": {"O": -1.34}, "search": "Of 4 structures relaxed on PET-MAD, no other was distinct and low enough to try in DFT."}, "top": {"outermost_cations_to_the_electrode's_first_plane_A": 2.91, "that_plane's_buckling_A": 0.32, "outermost_non-metals'_heights_beyond_those_cations_A": {"O": [-0.13]}, "contacts_from_the_film_to_the_electrode": [{"pair": "Ba–Ti", "per_nm2": 31.8, "shortest_and_mean_A": [3.12, 3.87]}, {"pair": "Ba–C", "per_nm2": 25.4, "shortest_and_mean_A": [3.43, 3.43]}], "Bader_charge_of_the_electrode's_nearer_half_e_per_nm2": -1.51, "outermost_non-metals'_mean_Bader_charges_e": {"O": -1.24}, "search": "Of 4 structures relaxed on PET-MAD, no other was distinct and low enough to try in DFT."}}, "r²SCAN+rVV10_structure": {"formula": "Ba9O25Ti18C10", "cell_A": [[3.965, 0.0, 0.0], [0.0, 3.965, 0.0], [0.0, 0.0, 47.634]], "atoms_x_y_z_A": "C 1.98 1.98 -5.58; Ti 1.98 0.00 -5.51; Ti 0.00 1.98 -5.51; C 0.00 0.00 -5.28; Ti 0.00 0.00 -3.23; C 1.98 0.00 -2.77; C 0.00 1.98 -2.77; Ti 1.98 1.98 -2.20; O 1.98 1.98 -0.30; Ba 0.00 0.00 0.00; O 1.98 0.00 1.87; O 0.00 1.98 1.87; Ti 1.98 1.98 2.01; O 1.98 1.98 3.84; Ba 0.00 0.00 4.00; O 1.98 0.00 5.95; O 0.00 1.98 5.95; Ti 1.98 1.98 6.11; O 1.98 1.98 7.93; Ba 0.00 0.00 8.07; O 1.98 0.00 10.02; O 0.00 1.98 10.02; Ti 1.98 1.98 10.18; O 1.98 1.98 12.01; Ba 0.00 0.00 12.14; O 1.98 0.00 14.09; O 0.00 1.98 14.09; Ti 1.98 1.98 14.24; O 1.98 1.98 16.07; Ba 0.00 0.00 16.21; O 1.98 0.00 18.16; O 0.00 1.98 18.16; Ti 1.98 1.98 18.30; O 1.98 1.98 20.13; Ba 0.00 0.00 20.27; O 1.98 0.00 22.22; O 0.00 1.98 22.22; Ti 1.98 1.98 22.36; O 1.98 1.98 24.20; Ba 0.00 0.00 24.33; O 1.98 0.00 26.28; O 0.00 1.98 26.28; Ti 1.98 1.98 26.43; O 1.98 1.98 28.25; Ba 0.00 0.00 28.39; O 1.98 0.00 30.37; O 0.00 1.98 30.37; Ti 1.98 1.98 30.51; O 1.98 1.98 32.31; Ba 0.00 0.00 32.45; C 1.98 0.00 35.24; C 0.00 1.98 35.24; Ti 1.98 1.98 35.38; Ti 0.00 0.00 35.56; C 1.98 1.98 37.57; C 0.00 0.00 37.66; Ti 1.98 0.00 37.69; Ti 0.00 1.98 37.69; Ti 0.00 0.00 39.87; C 1.98 0.00 39.90; C 0.00 1.98 39.90; Ti 1.98 1.98 39.92"}}, "notes_on_the_results": {"doubts": ["In this stack, in r²SCAN+rVV10 a band edge at a face is past the Fermi level, so carriers have spilled into the film and fill its middle. "]}, "run_times": ["r²SCAN+rVV10 relaxation of the film's bulk crystal in VASP (5 atoms): 494 s on 32 vCPUs (AMD EPYC).", "r²SCAN+rVV10, PBEsol, LDA, RPBE, TASK band edges of the film's bulk crystal in VASP (5 atoms): 51 s on 32 vCPUs (AMD EPYC).", "HSE06 band edges of the film's bulk crystal in VASP (5 atoms): 881 s on 32 vCPUs (AMD EPYC).", "r²SCAN+rVV10 Berry phases and PBEsol optical permittivity of the film's bulk crystal in VASP (5 atoms): 1,003 s on 32 vCPUs (AMD EPYC).", "r²SCAN+rVV10 relaxation of an electrode's bulk crystal in VASP (8 atoms): 642 s on 16 vCPUs (AMD EPYC).", "search for an interface's structure with the learned potential PET-MAD, 2 runs (37 atoms): 27 to 32 s each on 8 vCPUs (Intel Xeon).", "first relaxation of a capacitor with the learned potential PET-MAD (62 atoms): 13 s on 8 vCPUs (Intel Xeon).", "r²SCAN+rVV10 relaxation of a capacitor in VASP, with steps from PET-MAD (62 atoms): 1,695 s on 32 vCPUs (AMD EPYC).", "r²SCAN+rVV10 single point of a capacitor in VASP, with Bader charges by critic2 (62 atoms): 315 s on 32 vCPUs (AMD EPYC).", "PBEsol, LDA, RPBE single points of a capacitor in VASP (62 atoms): 457 s on 32 vCPUs (AMD EPYC).", "PBEsol single point of a capacitor in VASP (62 atoms): 294 s on 32 vCPUs (AMD EPYC).", "r²SCAN+rVV10 single point of a capacitor with spin in VASP (62 atoms): 868 s on 32 vCPUs (AMD EPYC).", "TASK single point of a capacitor in VASP (62 atoms): 378 s on 32 vCPUs (AMD EPYC).", "r²SCAN+rVV10 band edges and Berry phase of a crystal that repeats the film's middle in VASP (5 atoms): 519 s on 32 vCPUs (AMD EPYC)."]}